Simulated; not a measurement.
{"formula": "LaPd2Al2", "space_group": "P4/nmm", "property": "surface energy and work function", "of": {"face": "(0 0 1)", "terminations": ["La, with Al at 1.28 Å beneath it as cut", "Pd, with 2 Al at 1.30 Å beneath it as cut"]}, "method": {"name": "r²SCAN on a slab", "program": "dft", "known_error": "In our r²SCAN tests, work functions were 0.2 eV too low on average and up to 0.7 (37 faces of 16 crystals), and five elements' mean surface energies within 21% of measurement; compounds' are untested."}, "notes": ["The surface stress is rough: in our test on one face of a metal, it went from 0.8 to 1.9 N/m with the mesh and the thickness.", "The cut breaks 20.4 La–Al (3.37 Å), 20.4 La–Pd (3.36 Å) and 5.1 Pd–Al (2.52 Å) bonds per nm², for the two new faces together.", "The slab's two sides differ, so its energy and stress are their means, and any pair of numbers is in the order of the terminations.", "The slab is bare and stoichiometric. A learned potential (PET-OMat) chose its cut and starting positions, from which r²SCAN relaxed it, with its middle held. A reconstruction may have been missed, and no other thickness was tried."], "structure": {"origin_choice": 2, "cell": {"a": 4.424, "c": 10.077}, "sites": [["La", "2c", 0.25, 0.25, 0.2478], ["Pd", "2a", 0.75, 0.25, 0], ["Pd", "2c", 0.25, 0.25, 0.6295], ["Al", "2b", 0.75, 0.25, 0.5], ["Al", "2c", 0.25, 0.25, 0.8795]], "relaxed_in": "r²SCAN", "starting_structure": "a calculated one from the Materials Project", "slab": {"atoms": 20, "thickness_A": 20.2, "surface_cell": {"a": 4.42, "b": 4.42, "gamma": 90.0}}}, "values": {"mean_surface_energy_J_per_m2": 1.42, "work_function_eV": [2.18, 4.1], "mean_tensile_surface_stress_averaged_over_directions_N_per_m": 0.5, "outer_atoms_move_out_from_slab_middle_A": [{"La": -0.24}, {"Pd": -0.2}]}, "ground_state": {"method": "r²SCAN", "program": "dft", "energy_above_hull_meV_per_atom": 0, "magnetic_order": "none"}, "notes_on_the_results": {"notes": ["Another cut of this face gives 1.31 J/m², as the mean of its two sides."]}, "run_times": {"this_property": ["The learned potential PET-OMat, first guess at the structure, which DFT may not use (10 atoms): 10 s on 4 vCPUs (AMD EPYC).", "The learned potential PET-OMat, screening and relaxations of candidate slabs, 3 runs (at most 112 atoms): from 22 s (1 face) to 4.6 min (13 faces) on 16 vCPUs, summing to 5.6 min.", "r²SCAN relaxation in a fixed cell, 4 runs (cell with vacuum): from 21 s (20 atoms, 81 k-points, 4 steps) to 60 s (40 atoms, 27 k-points, 5 steps) on 16 vCPUs (AMD EPYC), summing to 2.5 min.", "r²SCAN single point, 7 runs: from 13 s (10 atoms, 1,183 k-points) to 64 s (40 atoms, 52 k-points, cell with vacuum) on 16 vCPUs (AMD EPYC), summing to 3.7 min.", "Together these used 3.1 vCPU-hours.", "These runs were for 4 cuts of its faces together."]}}